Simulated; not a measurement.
{"material": "amorphous Si₅₈H₄₂ at 2.048 g/cm³", "nominal_atomic_percent": {"H": 42.0, "Si": 58.0}, "how_its_cells_were_made": "Learned potentials (NEPs) cooled 6 melts of about 143 atoms (starting temperature 1900 to 2100 K) at 4.2 to 280 K/ps, at the stated density. Of several coolings of each, the amorphous one of lowest energy was annealed by the learned potential PET-MAD. The amorphous ones were 6 from NEP89. VASP, in r²SCAN+rVV10 without spin, then relaxed each glass's atoms at 0 K. Springs hindered gas molecules from forming while it was hot. The density is an input. So fast a quench leaves far more dangling bonds than a real film has, and the composition may really crystallise or unmix.", "cell": "Number 1 of 6. One cell's values scatter about the glass's.", "atoms_in_the_cell": {"H": 60, "Si": 83}, "structure": {"method": "A learned potential's quench, last relaxed in r²SCAN+rVV10 by our DFT code.", "cubic_cell_side_angstrom": 12.47, "positions_angstrom": {"H": [[7.97, 1.24, 7.37], [7.41, 9.4, 6.76], [3.15, 10.52, 11.06], [11.78, 8.11, 11.56], [5.71, 4.9, 0.42], [0.93, 5.46, 0.83], [8.17, 11.68, 5.03], [1.03, 0.47, 9.13], [5.98, 2.69, 11.73], [5.48, 8.3, 6.38], [7.22, 12.14, 2.84], [9.37, 9.48, 6.69], [0.66, 4.23, 10.85], [3.58, 0.32, 11.83], [11.78, 8.21, 1.41], [7.4, 1.4, 1.53], [8.92, 6.17, 4.49], [9.0, 8.86, 10.37], [1.92, 6.02, 11.77], [12.06, 10.1, 12.13], [10.63, 6.64, 2.07], [7.4, 11.55, 7.59], [5.5, 2.78, 1.95], [9.51, 12.46, 6.08], [11.37, 4.12, 3.12], [2.75, 2.8, 0.79], [5.57, 0.64, 1.24], [6.85, 11.65, 10.15], [11.77, 4.92, 0.04], [9.0, 0.62, 3.87], [9.22, 4.94, 2.77], [6.85, 5.07, 2.42], [4.68, 7.65, 10.19], [2.3, 7.62, 8.97], [10.27, 11.07, 5.29], [4.14, 6.95, 1.64], [5.85, 9.68, 9.85], [2.43, 2.7, 11.25], [7.86, 3.68, 1.7], [4.45, 4.47, 10.86], [1.65, 7.57, 0.64], [11.61, 12.23, 11.13], [6.8, 9.35, 11.96], [5.4, 11.58, 11.9], [8.96, 9.81, 3.73], [0.62, 2.47, 10.04], [5.97, 0.89, 10.12], [1.53, 8.68, 11.03], [9.13, 12.38, 1.19], [10.36, 9.45, 1.73], [3.32, 0.26, 2.05], [9.59, 8.64, 12.17], [0.56, 2.67, 12.24], [2.91, 3.43, 9.08], [3.33, 4.72, 0.5], [9.22, 7.27, 6.56], [7.71, 4.21, 12.08], [11.19, 11.5, 1.15], [11.17, 1.64, 0.27], [1.36, 12.01, 11.33]], "Si": [[9.36, 1.26, 6.84], [1.5, 2.0, 0.69], [8.52, 2.36, 1.56], [11.46, 8.14, 4.63], [5.22, 9.2, 3.95], [3.1, 1.14, 3.25], [2.43, 6.12, 8.83], [1.71, 5.79, 6.65], [6.26, 1.94, 4.97], [4.21, 8.3, 7.48], [0.52, 7.75, 6.39], [8.23, 11.81, 10.66], [2.51, 0.42, 8.99], [9.98, 2.38, 12.24], [5.93, 11.75, 7.41], [9.58, 3.04, 5.35], [0.12, 7.95, 2.62], [6.46, 5.42, 3.81], [9.2, 1.4, 10.26], [5.51, 2.28, 10.38], [7.74, 4.75, 10.68], [11.8, 7.17, 10.41], [7.06, 12.34, 4.31], [1.15, 10.04, 2.83], [11.76, 11.56, 7.7], [10.36, 10.16, 4.13], [7.47, 3.88, 5.23], [1.08, 5.62, 10.62], [9.13, 9.3, 0.94], [5.96, 11.75, 0.81], [4.83, 2.6, 3.26], [2.28, 12.39, 12.43], [10.31, 4.71, 12.25], [7.84, 7.63, 1.81], [2.36, 9.08, 6.15], [4.46, 5.21, 12.15], [3.35, 12.21, 5.01], [1.02, 2.07, 2.9], [4.39, 7.46, 11.64], [9.8, 1.81, 3.43], [7.08, 8.0, 6.39], [9.92, 5.88, 10.21], [0.69, 10.25, 9.07], [6.97, 7.68, 4.03], [10.85, 4.66, 6.37], [9.98, 6.59, 5.45], [8.24, 11.41, 0.49], [2.39, 8.52, 12.23], [9.61, 10.15, 9.92], [3.5, 7.82, 4.57], [0.5, 4.11, 5.73], [1.16, 5.94, 2.21], [9.43, 5.88, 1.64], [6.95, 6.48, 8.19], [11.67, 11.24, 2.52], [11.71, 10.77, 10.84], [2.69, 10.39, 1.13], [12.02, 8.33, 8.4], [12.37, 2.62, 8.75], [3.89, 5.88, 5.88], [3.31, 6.38, 2.74], [2.94, 10.73, 9.6], [5.36, 11.13, 5.22], [5.51, 3.52, 8.4], [3.07, 1.08, 6.85], [0.37, 4.19, 3.46], [3.22, 2.34, 10.06], [8.68, 3.32, 9.1], [7.73, 7.02, 10.35], [0.07, 0.11, 5.78], [4.65, 5.8, 8.09], [6.06, 8.44, 0.43], [10.31, 9.79, 7.78], [10.8, 0.97, 8.65], [5.28, 1.59, 7.08], [10.75, 4.31, 8.66], [11.81, 0.74, 3.64], [4.29, 4.7, 3.95], [1.53, 10.88, 4.98], [7.43, 4.34, 7.47], [1.01, 2.11, 6.71], [4.96, 10.09, 8.73], [4.9, 9.98, 1.8]]}}, "density": {"method": "It's an input.", "g_per_cm3": 2.05}, "pressure": {"method": "The static pressure at that density, in r²SCAN+rVV10 by our DFT code.", "known_error": "It was within 1.5 GPa of VASP's in 19 films. It depends on the quench, and isn't a prediction of a deposited film's stress.", "gpa": 5.8}, "thermal_conductivity": {"method": "Calculated by the harmonic theory of Allen and Feldman, in r²SCAN+rVV10 without spin, by our plane-wave PAW DFT code. That relaxed the cell's atoms again at its volume, to 0.003 eV/Å, and found its force constants by perturbation theory, at 500 eV and the k-point (¼, ¼, ¼). They were interpolated to 4×4×4 wavevectors, with the long-ranged forces of the Born charges. A mode's diffusivity sums its couplings to the others by the heat flux, and we gave that sum's delta function a Gaussian's standard deviation of 1.1 meV, which is four spacings of the lower half of the modes. The modes have Bose–Einstein statistics, and the structure is frozen at every temperature. Anharmonicity, the long free paths of sound waves, any electrons' heat and a film's interfaces are left out.", "known_error": "It failed its check, and can read far too low. For 17 films of silicon nitride, silicon and carbon at room temperature, it gave a median 0.7 of the measured value, and 0.4 to 1.0 for eight in ten. It told them apart no better than one constant does. Hydrogenated silicon came out at a third of the measured value, and a bulk diamond-like carbon at under a tenth. Three carbon films read 0.8 to 1.5 at room temperature, and 0.4 to 0.9 at 100 K.", "at_300_k_w_per_m_k": 0.53, "along_x_y_and_z_at_300_k_w_per_m_k": [0.501, 0.603, 0.485], "by_temperature_w_per_m_k": {"100 K": 0.326, "150 K": 0.41, "200 K": 0.466, "250 K": 0.503, "300 K": 0.53, "400 K": 0.561, "500 K": 0.579, "600 K": 0.589}}, "dielectric_response": {"method": "Perturbation theory in r²SCAN+rVV10 by our DFT code, on a shifted 2×2×2 mesh, with the ions' part from the harmonic modes at Γ. One soft mode can dominate that part in a cell.", "known_error": "These weren't checked against measurements, and defect levels in a quenched cell's gap can inflate them. In 16 cells the electronic constant was a median 7% above that of a method in VASP, and the static one 11%.", "electronic_dielectric_constant": 9.99, "static_dielectric_constant": 12.0, "mean_born_charges_e": {"H": -0.61, "Si": 0.44}}, "run_times": ["r²SCAN+rVV10 relaxation, perturbation theory with a field and Allen–Feldman sums in our DFT code (143 atoms): 1,980 s on 16 vCPUs (AMD EPYC)."]}